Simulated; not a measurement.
{"formula": "Au2SbS2", "space_group": "C2/m", "property": "large polarons", "method": {"name": "r²SCAN+rVV10, by Fröhlich's model and Feynman's solution of it, from the band masses, the Born charges and the vibrations at Γ, with the response to a field in r²SCAN", "program": "dft", "known_error": "In our tests on six simple semiconductors and halides, the electrons' coupling lay within 20% of the value that follows from measurements in five (listed by Devreese, arXiv:cond-mat/0004497) and was half of it in CuCl (whose measured phonon we took from memory), and holes, edges of d or f bands and compounds of Pb, Bi or Po weren't tested."}, "notes": ["Spin–orbit coupling is left out. Where an edge is made of the levels of Au or Sb, other than s levels, it can change that carrier's mass severalfold, and the other values change with the mass.", "Masses are in electron masses, at the polar phonons' energy from each band edge, and α is the Fröhlich coupling. The model leaves out short-range forces, which can trap a carrier whatever its α.", "Here k is in the reciprocal vectors of the cell that is given.", "The remaining notes are on the crystal's structure and ground state.", "Without spin–orbit coupling, a narrow gap in r²SCAN+rVV10 of a compound of Sb, Te, Hg or Tl can be too wide as well as too narrow."], "caution": "Some of these results are doubtful; see the notes after them.", "structure": {"cell": {"a": 6.506, "b": 14.528, "c": 5.139, "beta": 94.18}, "sites": [["Au", "4e", 0.25, 0.25, 0], ["Au", "4h", 0, 0.1323, 0.5], ["Sb", "4i", 0.2101, 0, 0.9407], ["S", "8j", 0.2046, 0.3746, 0.7256]], "relaxed_in": "r²SCAN+rVV10", "starting_structure": "a calculated one, made by putting other elements into a structure from the Materials Project or the Crystallography Open Database and relaxing it with the learned potential PET-OMat"}, "values": {"electron_frohlich_coupling": null, "electron_polaron_binding_meV": null, "electron_polaron_mass_m_e": null, "hole_frohlich_coupling": null, "hole_polaron_binding_meV": null, "hole_polaron_mass_m_e": null, "mean_longitudinal_polar_phonon_meV": null}, "ground_state": {"method": "r²SCAN+rVV10", "program": "dft", "energy_above_hull_meV_per_atom": 34, "magnetic_order": "none"}, "notes_on_the_results": {"notes": ["A polar vibration is so soft that the coupling depends on small errors in the forces. The lowest polar one lies at 37 cm⁻¹, and its kinetic energy is 89% Au. Adding (2.5 meV)² to the square of each vibration's energy changes the coupling by more than our limit of 8%.", "ε∞ is 9.61 and ε₀ is 11.8, and 1/ε∞ − 1/ε₀, as a mean over directions, is 0.0186. The longitudinal polar modes that screen most lie between 6 and 40 meV. One mean stands for them only roughly. Of all this, only ε∞ counts as a value.", "Electrons, at a point near k = (0.49, 0.1, −0.49): the conductivity mass is 0.29, and α uses ⟨√m⟩² = 0.44. Summed over the polar modes, α is 0.37, and with a mean phonon of 18 meV the length √(ħ/2mω) is 22.1 Å. The polaron is bound by 6.7 meV, and its mass is 0.32. With the band's anisotropy, the coupling is taken to add to the polaron's mass as α = 0.55 would in a round band. By direction and band, the masses run from about 0.12 to 5.4 or more, so one mass stands for them only roughly. None of these numbers for the electrons counts as a value, since they rest on that soft vibration.", "Holes, at the zone-boundary point k = (0, 0, 0.5): the conductivity mass is 0.68, and α uses ⟨√m⟩² = 0.76. Summed over the polar modes, α is 0.52, and with a mean phonon of 16 meV the length √(ħ/2mω) is 17.7 Å. The polaron is bound by 8.4 meV, and its mass is 0.75. By direction and band, the masses run from about 0.42 to 1.9 or more, so one mass stands for them only roughly. Another valley at a point near k = (0.06, 0, 0.27), 0.12 eV further from the gap, is left out. None of these numbers for the holes counts as a value, since they rest on that soft vibration.", "With so narrow a calculated gap, ε∞ and a light band's mass can be far off, and the polarons' values with them."]}, "run_times": {"this_property": ["r²SCAN+rVV10 finite-difference Γ-point phonons with their ground state (10 atoms, 90 k-points): 51 s on 16 vCPUs (AMD EPYC).", "r²SCAN DFPT permittivity and Born charges with their ground state (10 atoms, 90 k-points, 720-point k-mesh for the density and further k-points of its own for the field's response): 3.0 min on 16 vCPUs (Intel Xeon).", "r²SCAN+rVV10 single point with band energies, 3 runs (10 atoms, 90 k-points): from 7 s (bands at 36 k-points) to 37 s (bands at 393 k-points) on 16 vCPUs, summing to 64 s.", "r²SCAN+rVV10 single point with band energies, 3 runs (10 atoms, 90 k-points): from 13 s (bands at 11 k-points) to 15 s (bands at 15 k-points) on 4 vCPUs (Intel Xeon), summing to 43 s.", "Together these used 81 vCPU-minutes."]}}